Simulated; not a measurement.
{"formula": "C18H14N2O4", "space_group": "P-1", "property": "band gap", "method": {"name": "HSE06, without phonons or spin–orbit coupling, but for the values that name the coupling", "program": "dft", "known_error": "In our tests on crystals of molecules or rare-gas atoms, HSE06's gap was 2 to 4.6 eV narrower than our G₀W₀'s and 3.8 narrower than one measured band gap, though 0.3 above one edge of absorption."}, "notes": ["Coordinates of k are in the reciprocal axes of the conventional cell."], "structure": {"cell": {"a": 6.678, "b": 6.759, "c": 8.209, "alpha": 99.3, "beta": 96.85, "gamma": 106.54}, "sites": [["C", "2i", 0.0279, 0.419, 0.0404], ["C", "2i", 0.0413, 0.8339, 0.7817], ["C", "2i", 0.101, 0.6871, 0.8586], ["C", "2i", 0.211, 0.3636, 0.0192], ["C", "2i", 0.2573, 0.2114, 0.0979], ["C", "2i", 0.3094, 0.5409, 0.5105], ["C", "2i", 0.3582, 0.391, 0.5905], ["C", "2i", 0.3943, 0.8047, 0.3257], ["C", "2i", 0.4499, 0.6502, 0.4188], ["H", "2i", 0.1394, 0.916, 0.702], ["H", "2i", 0.1612, 0.5744, 0.5166], ["H", "2i", 0.1941, 0.9613, 0.291], ["H", "2i", 0.2476, 0.6578, 0.8379], ["H", "2i", 0.2475, 0.3027, 0.6591], ["H", "2i", 0.3185, 0.4345, 0.9413], ["H", "2i", 0.3946, 0.1606, 0.0798], ["O", "2i", 0.2259, 0.8534, 0.3635], ["O", "2i", 0.4963, 0.8755, 0.222], ["N", "2i", 0.1349, 0.1159, 0.1973]], "relaxed_in": "r²SCAN+rVV10", "starting_structure": "a measured one from the Crystallography Open Database"}, "values": {"band_gap_eV": 4.04, "gap_type": "indirect, but nearly direct", "valence_top_at": "zone-boundary point k = (0.5, −0.5, 0)", "conduction_bottom_at": "zone-boundary point k = (0.5, −0.5, 0.5)", "least_direct_gap_eV": 4.07, "least_direct_gap_at": "zone-boundary point k = (0.5, −0.5, 0)", "band_gap_with_spin_orbit_eV": 4.04}, "ground_state": {"method": "r²SCAN+rVV10", "program": "dft", "energy_above_hull_meV_per_atom": 194, "band_gap_eV": 3.3, "magnetic_order": "none"}, "notes_on_the_results": {"notes": ["Spin–orbit coupling doesn't change the gap in r²SCAN on this structure, and so is taken not to change HSE06's."]}, "run_times": {"this_property": ["HSE06 single point with band energies (38 atoms, 18 k-points, bands at 6 k-points): 20 s on 16 vCPUs (AMD EPYC).", "r²SCAN single point, 2 runs (38 atoms): 6 s (30 k-points) and 16 s (120 k-points) on 16 vCPUs (AMD EPYC).", "r²SCAN single point with band energies, 3 runs (38 atoms, 30 k-points): from 5 s (bands at 15 k-points) to 9 s (bands at 52 k-points) on 16 vCPUs (AMD EPYC), summing to 23 s.", "r²SCAN+SOC single point with band energies (38 atoms, 30 k-points, with a search for the band edges over many further k-points): 15 s on 16 vCPUs (AMD EPYC).", "Together these used 21 vCPU-minutes.", "Of these, the runs added for a study of the band edges with spin–orbit coupling (methods run: r²SCAN, r²SCAN+SOC) used 16 vCPU-minutes.", "A calculation may also rest on runs that weren't added for it."]}}